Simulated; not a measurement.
{"formula": "BS2", "space_group": "P2_1/c", "property": "point defect", "of": {"defect": "B vacancy", "site": ["B", "4e", 0.02, 0.1344, 0.2516]}, "method": {"name": "r²SCAN+rVV10 supercell at one k-point, searched from several starting structures in PBEsol, corrected for its size, and set against HSE06's band edges", "program": "VASP 6.6.1, with our DFT code for the band edges and the permittivity, and pydefect 0.10.1 for the correction"}, "notes": ["Charges from +3 to −1 were calculated, in a supercell of 72 atoms whose images lie 10.5 Å apart. There, at one mean-value k-point, away from Γ, VASP relaxed 16 defect structures with PBEsol, and then, with r²SCAN+rVV10, the best at each charge that the defect held. A relaxation stops, often at its first step in the second functional, once it is predicted to gain under 4 meV more in the first or 8 meV in the second, and that gain is counted. One that runs out of steps may have up to 50 meV left. The size correction (after Kumagai and Oba) uses a static permittivity of 2.9 to 6.7 by axis. Of two sites it is on the one that is lowest at a charge of +1, by 0.07 eV in PBEsol. Its other charges were started only there, and on another site its levels may differ.", "The remaining notes are on the crystal's structure and ground state.", "The gap in r²SCAN+rVV10 is typically 20 to 30% too narrow, by our tests."], "caution": "Some of these results are doubtful; see the notes after them.", "structure": {"cell": {"a": 6.806, "b": 10.544, "c": 7.683, "beta": 117.68}, "sites": [["B", "4e", 0.02, 0.1344, 0.2516], ["B", "4e", 0.1728, 0.6334, 0.7655], ["S", "4e", 0.0832, 0.1977, 0.759], ["S", "4e", 0.2451, 0.5857, 0.2753], ["S", "4e", 0.245, 0.0329, 0.2728], ["S", "4e", 0.3886, 0.7393, 0.7845]], "relaxed_in": "r²SCAN+rVV10", "starting_structure": "a calculated one from the Materials Cloud three-dimensional crystals database, as copied in the data set Massive Atomic Diversity"}, "values": {"host_band_gap_eV": 3.27, "stable_charges": [1, 0, -1], "transition_levels": [{"charges": "+1/0", "above_valence_band_eV": 0.29, "below_conduction_band_eV": 2.97}, {"charges": "0/-1", "above_valence_band_eV": 1.42, "below_conduction_band_eV": 1.84}], "formation_energy_with_fermi_level_at_valence_band_top_eV": {"+1": 1.32, "0": 1.61, "-1": 3.03}, "formation_energy_with_fermi_level_in_mid_gap_eV": 1.4, "growth_for_these_energies": {"favours_the_defect": "most", "chemical_potentials_from_elements_at_0_K_eV": {"B": -1.35}, "in_equilibrium_with": ["elemental S"]}, "opposite_growth": {"chemical_potentials_from_elements_at_0_K_eV": {"B": -0.75}, "in_equilibrium_with": ["solid B₂S₃ from Alexandria"], "adds_to_formation_energy_eV": 0.6}, "unpaired_electrons": {"+1": 0, "0": 1, "-1": 0}, "capture_of_a_carrier": {"charge_before": 0, "captures": "electron", "zero_phonon_line_eV": 1.84, "relaxation_energy_eV": 0.47, "mean_phonon_energy_meV": 36, "huang_rhys_factor": 13.2, "classical_barrier_to_nonradiative_capture_eV": 1.01, "emission_peak_if_radiative_eV": 1.38, "emission_width_at_300_K_eV": 0.39}}, "ground_state": {"method": "r²SCAN+rVV10", "program": "our DFT code", "energy_above_hull_meV_per_atom": 0, "magnetic_order": "none"}, "notes_on_the_results": {"notes": ["Aligned by the mean electrostatic potential, HSE06's valence-band top lies 0.38 eV below r²SCAN+rVV10's, and its conduction-band bottom 0.23 eV above r²SCAN+rVV10's, whose gap is 2.65 eV with the supercell's settings. Unless it is said below, a deep level stays put while those edges move, so its depth changes by that edge's shift.", "At a charge of +1, one S atom nearby moves 1.8 Å, into the empty site, and then has 3 S at 2.05 to 2.15 Å. At a charge of 0, with one unpaired electron and 82% of the atoms' spin on three S, one S atom nearby moves 1.4 Å towards the site, and then has 3 S at 2.07 to 2.43 Å. At a charge of −1, one S atom nearby moves 1.1 Å towards the site, and then has 3 S at 2.08 to 2.42 Å.", "At a charge of 0 the defect can capture an electron from the conduction-band bottom, which frees 1.84 eV. The atoms then move, by 4.4 amu^½ Å in mass-weighted distance, and give 0.47 eV to phonons, so the emission peaks at 1.38 eV. Of that relaxation, 0.03 eV is the correction for the cell's size, mostly for the ions' polarisation beyond it. The motion and its forces are only those within the cell. By the forces that set off that motion, the phonons' mean energy is 36 meV, and so the Huang–Rhys factor is 13. That makes the band 0.30 eV wide at half its height in the cold, and 0.39 eV at 300 K. The two states' parabolas cross 1.0 eV up, which is the classical barrier to capture without light. Any error in HSE06's gap passes into these energies. Stiff modes rule the phonons' mean energy, so the Huang–Rhys factor is a lower bound. The electron is taken from its band's edge, though by this method it first traps itself in this crystal, by 0.73 eV, which would lower the zero-phonon line by as much. In our tests in GaN, this method's emission peaks were 0.15 to 0.9 eV too low.", "With the Fermi level less than 0.23 eV below the conduction-band bottom its energy is below zero, so it would form until it had pushed the Fermi level back.", "The level (+1/0) lies inside r²SCAN's own valence band, and would leave the gap if it moved with that edge to HSE06's. At a charge of +1 it has in effect become S on B's site beside a vacancy of S. No barrier to that change was calculated, so a plain vacancy may persist, with other levels. Only the nearest neighbours are listed, so longer bonds may be left out. HSE06 often makes so wide a gap too narrow, by a few tenths of an eV or, in the widest, by over 2 eV, so levels may lie further from one edge or both than is given, and one just inside the true gap may be missed. The edges' error also passes into the formation energies of charged states, and of those with a shallow or localised carrier."], "on_the_method": {"known_error": "This sort of defect wasn't checked systematically, but donors' levels deeper than 0.1 eV were 0.4 eV from measured ones on average, and anion vacancies' 0.6 eV; formation energies were 0.5 eV off for Schottky and Frenkel pairs, nearly all in halides, and a like calculation of neutral oxygen vacancies was 0.8 eV off."}}, "run_times": {"this_property": ["Our DFT code, r²SCAN single point (24 atoms, 24 k-points): 14 s on 4 vCPUs (AMD EPYC).", "Our DFT code, r²SCAN single point (24 atoms, 90 k-points): 12 s on 16 vCPUs (AMD EPYC).", "Our DFT code, r²SCAN single point with band energies, 3 runs (24 atoms, 24 k-points): from 9 s (bands at 43 k-points) to 16 s (bands at 73 k-points) on 16 vCPUs (AMD EPYC), summing to 35 s.", "Our DFT code, HSE06 single point with band energies (24 atoms, 24 k-points, bands at 3 k-points): 82 s on 32 vCPUs (AMD EPYC).", "Our DFT code, r²SCAN single point with band energies (24 atoms, 48 k-points, bands at 4 k-points): 9 s on 16 vCPUs (AMD EPYC).", "Our DFT code, r²SCAN DFPT Γ-point phonons, permittivity and Born charges with their ground state (24 atoms, 32 k-points, further k-points of its own for the field's response): 64 s on 16 vCPUs (AMD EPYC).", "pydefect, finite-size charge corrections, 17 runs: 2 to 3 s each on 4 vCPUs, summing to 44 s.", "Its runs, timed or not, include those on the perfect crystal, and any on an element, but not those behind its hull of competing phases."]}}